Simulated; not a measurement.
{"formula": "Ti5NbPt2", "space_group": "P-4m2", "property": "surface energy and work function", "of": {"face": "(1 0 0)", "terminations": ["Ti2Pt, with Ti at 1.27 Å beneath it as cut", "Ti, with TiNbPt at 1.28 Å beneath it as cut"]}, "method": {"name": "r²SCAN on a slab", "program": "dft"}, "notes": ["The cut breaks 27.6 Ti–Ti (2.54 to 3.10 Å), 19.7 Ti–Pt (2.84 Å), 7.9 Ti–Nb (3.11 Å) and 3.9 Nb–Pt (2.83 Å) bonds per nm², for the two new faces together.", "The slab's two sides differ, so its energy and stress are their means, and any pair of numbers is in the order of the terminations.", "The slab is bare and stoichiometric. A learned potential (PET-OMat) chose its cut and starting positions, from which r²SCAN relaxed it, with its middle held.", "The values leave out spin–orbit coupling."], "caution": "Some of these results are doubtful; see the notes after them.", "structure": {"cell": {"a": 5.087, "c": 4.991}, "sites": [["Ti", "1a", 0, 0, 0], ["Ti", "4k", 0.2508, 0.5, 0.2463], ["Nb", "1d", 0, 0, 0.5], ["Pt", "2g", 0, 0.5, 0.7491]], "relaxed_in": "r²SCAN", "starting_structure": "a calculated one from the Open Quantum Materials Database", "slab": {"atoms": 24, "thickness_A": 15.3, "surface_cell": {"a": 4.99, "b": 5.09, "gamma": 90.0}}}, "values": {"mean_surface_energy_J_per_m2": null, "work_function_eV": null}, "ground_state": {"method": "r²SCAN", "program": "dft", "energy_above_hull_meV_per_atom": 0, "magnetic_order": "antiferromagnetic"}, "notes_on_the_results": {"notes": ["Those differ slightly, which adds to the error of any difference between the runs, and can by itself fail a check.", "The slab, or the cell that it's set against, may not have kept the crystal's state of spins and orbitals. So its figures are unreliable, and none is given as a value.", "The remaining notes are on the crystal's structure and ground state.", "DFT often gives a metal weak moments that the real one lacks, so this one's may not be real."], "on_the_method": {"known_error": "None applies, since it gives no value."}}, "run_times": {"this_property": ["The learned potential PET-OMat, first guess at the structure, which DFT may not use (8 atoms): 10 s on 4 vCPUs (AMD EPYC).", "The learned potential PET-OMat, screening and relaxations of candidate slabs, 3 runs (at most 96 atoms): from 44 s (1 face) to 2.2 min (12 faces) on 16 vCPUs (AMD EPYC), summing to 4.0 min.", "r²SCAN relaxation in a fixed cell, 5 runs (spin-polarised, cell with vacuum): from 2.2 min (24 atoms, 64 k-points, 5 steps) to 13 min (48 atoms, 36 k-points, 5 steps) on 16 vCPUs, summing to 35 min.", "r²SCAN single point, 12 runs (spin-polarised): from 20 s (8 atoms, 1,573 k-points) to 16 min (24 atoms, 88 k-points, cell with vacuum) on 16 vCPUs, summing to 54 min.", "r²SCAN relaxation in a fixed cell (24 atoms, 48 k-points, spin-polarised, cell with vacuum, 5 steps): 13 min on 16 vCPUs (AMD EPYC).", "r²SCAN relaxation in a fixed cell (48 atoms, 24 k-points, spin-polarised, cell with vacuum, 6 steps): 4.9 h on 32 vCPUs (Intel Xeon).", "r²SCAN relaxation in a fixed cell, with its SCF unconverged (48 atoms, 24 k-points, spin-polarised, cell with vacuum): 51 min on 16 vCPUs (Intel Xeon).", "Together these used 198 vCPU-hours.", "These runs were for 7 cuts of its faces together."]}}